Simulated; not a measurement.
{"formula": "Y3MnIn3Ge2", "space_group": "P-62m", "property": "electric field gradients and quadrupole couplings", "method": {"name": "r²SCAN", "program": "dft", "known_error": "In our tests on 74 crystals, none a known magnet or with a U, 83 quadrupole couplings lay typically 10% from the measured ones, but small ones can be far off, and in four salts with nearly degenerate d orbitals Fe's Mössbauer splittings were mostly 1.6 to 3 times too large."}, "notes": ["The gradients are for atoms at rest. Vzz is the tensor's principal value of largest size. A coupling is the size of eQVzz/h, for the isotope's tabulated quadrupole moment Q (Stone, IAEA, INDC(NDS)-0833, 2021).", "Spin–orbit coupling is left out, which can move the gradients at and beside In. In our tests it moved some heavy elements' by next to nothing, and Bi's in Bi₂Se₃ by over half.", "The gradients are those of the magnetic state, whose order, uneven filling of the orbitals or slight distortion can give a site a gradient or an asymmetry that the structure's symmetry forbids. Where it makes a site's atoms differ, the largest is given. An NQR line leaves out the hyperfine field of that order, which would split it.", "The remaining notes are on the crystal's structure and ground state.", "r²SCAN can give a metal moments that are too large, or that the real one lacks, and can choose the wrong order."], "caution": "Some of these results are doubtful; see the notes after them.", "structure": {"cell": {"a": 7.402, "c": 4.241}, "sites": [["Y", "3f", 0.4108, 0, 0], ["Mn", "1a", 0, 0, 0], ["In", "3g", 0.7542, 0, 0.5], ["Ge", "2d", "1/3", "2/3", 0.5]], "relaxed_in": "r²SCAN", "starting_structure": "a calculated one from the Alexandria database"}, "values": {"sites": {"Y": {"Vzz_1e21_V_per_m2": -1.79, "asymmetry": 0.57}, "Mn": {"Vzz_1e21_V_per_m2": -0.48, "asymmetry": 0.0, "isotope": "55Mn", "quadrupole_coupling_size_MHz": 3.84, "highest_NQR_line_MHz": 1.15}, "In": {"Vzz_1e21_V_per_m2": -11.5, "asymmetry": 0.24, "Vzz_axis": "along c", "isotope": "115In", "quadrupole_coupling_size_MHz": 214, "highest_NQR_line_MHz": 35.5}, "Ge": {"Vzz_1e21_V_per_m2": -9.73, "asymmetry": 0.0, "isotope": "73Ge", "quadrupole_coupling_size_MHz": 46.1, "highest_NQR_line_MHz": 7.68}}}, "ground_state": {"method": "r²SCAN", "program": "dft", "energy_above_hull_meV_per_atom": 47, "magnetic_order": "antiferromagnetic"}, "notes_on_the_results": {"notes": ["By Löwdin's projections, In's p orbital along the axis of Vzz holds 0.94 electrons, and the two across it 0.70 each on average. These counts move charge from anions to cations, so they compare only between sites with like neighbours, and to about 0.03 electron. In our tests such counts followed large changes of a gradient, but not always those of about 10%.", "At Y, Mn and Ge, a coarser mesh of k-points may change the gradient by up to a quarter, or by 0.04 × 10²¹ V/m² where it is small."]}, "run_times": {"this_property": ["r²SCAN single point with electric field gradients, 2 runs (18 atoms, spin-polarised): 28 s (294 k-points) and 65 s (648 k-points) on 16 vCPUs.", "r²SCAN single point (18 atoms, 294 k-points, spin-polarised): 66 s on 16 vCPUs (Intel Xeon).", "Together these used 42 vCPU-minutes."]}}